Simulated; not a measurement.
{"formula": "Fr5I4Cl", "space_group": "Immm", "property": "electric field gradients and quadrupole couplings", "method": {"name": "r²SCAN+rVV10", "program": "dft", "known_error": "In our tests on 74 crystals, 83 quadrupole couplings of various elements lay typically 10% from the measured ones, and within 25% four times in five, though small ones can be far off."}, "notes": ["The gradients are for atoms at rest. Vzz is the tensor's principal value of largest size. A coupling is the size of eQVzz/h, for the isotope's tabulated quadrupole moment Q (Stone, IAEA, INDC(NDS)-0833, 2021). A site's number counts its element's sites in the structure's order.", "Spin–orbit coupling is left out, which can move the gradients at and beside I. In our tests it moved some heavy elements' by next to nothing, and Bi's in Bi₂Se₃ by over half.", "We haven't compared a gradient at Fr1, Fr2 and Fr3 with measurement, so the known error doesn't cover it.", "The remaining notes are on the crystal's structure and ground state.", "Nearly all the compounds of Fr from which the hull is built are copies of like elements' compounds, so a missing competing phase is likelier than usual.", "The gap of a halide in r²SCAN+rVV10 is typically 25 to 35% too narrow, by our tests.", "With spin–orbit coupling a gap in r²SCAN+rVV10 is usually too narrow, so it needn't be nearer the real one than the gap without."], "caution": "Some of these results are doubtful; see the notes after them.", "structure": {"cell": {"a": 5.397, "b": 7.691, "c": 27.157}, "sites": [["Fr", "2a", 0, 0, 0], ["Fr", "4i", 0, 0, 0.2048], ["Fr", "4i", 0, 0, 0.4136], ["I", "4j", 0.5, 0, 0.1014], ["I", "4j", 0.5, 0, 0.3088], ["Cl", "2d", 0.5, 0, 0.5]], "relaxed_in": "r²SCAN+rVV10", "starting_structure": "a guess, made by putting other elements into another crystal's structure, with its cell estimated from like compounds, by learned potentials and a fit to DFT's volumes"}, "values": {"sites": {"Fr1": {"Vzz_1e21_V_per_m2": 8.12, "asymmetry": 0.54}, "Fr2": {"Vzz_1e21_V_per_m2": 2.79, "asymmetry": 0.05}, "Fr3": {"Vzz_1e21_V_per_m2": -4.48, "asymmetry": 0.5}, "I1": {"Vzz_1e21_V_per_m2": 1.33, "asymmetry": 0.0, "isotope": "127I", "quadrupole_coupling_size_MHz": 22.1, "highest_NQR_line_MHz": 6.64}, "I2": {"Vzz_1e21_V_per_m2": 0.74, "asymmetry": 0.4, "isotope": "127I", "quadrupole_coupling_size_MHz": 12.3, "highest_NQR_line_MHz": 3.57}, "Cl": {"Vzz_1e21_V_per_m2": 0.93, "asymmetry": 0.93, "Vzz_axis": "along b (towards a neighbouring Fr)", "isotope": "35Cl", "quadrupole_coupling_size_MHz": 1.84, "highest_NQR_line_MHz": 1.04}}}, "ground_state": {"method": "r²SCAN+rVV10", "program": "dft", "energy_above_hull_meV_per_atom": 67, "magnetic_order": "none"}, "notes_on_the_results": {"notes": ["By Löwdin's projections, Cl's p orbital along the axis of Vzz holds 1.94 electrons, and the two across it 1.94 each on average. These counts move charge from anions to cations, so they compare only between sites with like neighbours, and to about 0.03 electron. In our tests an imbalance of under 0.2 electron followed the gradient poorly.", "Where the asymmetry is near 1, Vzz's sign and axis say little."]}, "run_times": {"this_property": ["r²SCAN+rVV10 single point with electric field gradients (10 atoms, 80 k-points): 99 s on 4 vCPUs (Intel Xeon).", "r²SCAN+rVV10 single point (10 atoms, 80 k-points): 2.4 min on 4 vCPUs (Intel Xeon).", "Together these used 16 vCPU-minutes."]}}